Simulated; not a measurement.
{"formula": "SrLa6In5", "space_group": "Immm", "property": "Bader charges", "method": {"name": "r²SCAN, with Bader's analysis of the density", "program": "our DFT code", "known_error": "In our tests on over 100 crystals, our DFT code's and VASP's mean charges of an element differed by 0.01 e in the median, and by about 0.3 e at most, in perchlorates, where our DFT code's match a calculation with all the electrons."}, "notes": ["Sites are numbered by element in the order of the structure's list, and are given only where an element's atoms differ by 0.05 e or more.", "A Bader charge is not an oxidation state: in a salt it's usually smaller, and in an alloy it also counts how the atoms share the space.", "Our own script averages the atoms' charges, and gives any maximum of the density on a bond between two like atoms of a non-metal or metalloid to those atoms.", "Electrons between the atoms, as in an electride, count as an atom's unless the density has a maximum there."], "caution": "The crystal's structure or ground state is in some doubt; see the notes after the results.", "structure": {"cell": {"a": 5.86, "b": 7.475, "c": 17.729}, "sites": [["Sr", "2a", 0, 0, 0], ["La", "4h", 0, 0.2119, 0.5], ["La", "8l", 0, 0.2596, 0.1798], ["In", "2d", 0.5, 0, 0.5], ["In", "4i", 0, 0, 0.3312], ["In", "4j", 0.5, 0, 0.1445]], "relaxed_in": "r²SCAN", "starting_structure": "a calculated one from the Alexandria database"}, "values": {"mean_charges_e": {"Sr": 1.1, "La": 1.05, "In": -1.48}, "charges_of_unlike_sites_e": {"La1": 0.98, "La2": 1.09, "In1": -1.63, "In2": -1.33, "In3": -1.56}, "mean_basin_volumes_Å3": {"Sr": 22.6, "La": 28.0, "In": 39.5}}, "ground_state": {"method": "r²SCAN", "program": "our DFT code", "energy_above_hull_meV_per_atom": 72, "magnetic_order": "ferromagnetic", "kind_of_order_is_decided_in_this_method": false}, "notes_on_the_results": {"notes": ["The remaining notes are on the crystal's structure and ground state.", "The magnetic order is undecided, since the lowest states are too close to rank with confidence. DFT often gives a metal weak moments that the real one lacks, so this one's may not be real."]}, "run_times": {"this_property": ["Our DFT code, r²SCAN single point with Bader charges (12 atoms, 240 k-points, spin-polarised): 72 s on 16 vCPUs (AMD EPYC)."]}}